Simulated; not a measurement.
{"formula": "Fe2MnGa", "space_group": "P4/mmm", "property": "optical response and colour of a metal", "method": {"name": "r²SCAN", "program": "dft", "known_error": "In our tests on 21 metals, its reflectance near 633 nm missed the measured one by 4 percentage points in the median, but by 19 to 28 in copper, TiN and AuAl₂, and in an earlier test by 38 in VN."}, "notes": ["The spectrum is that of independent particles, without local fields or spin–orbit coupling. The free electrons' damping isn't calculated, but taken as 0.1 eV. The transitions between bands are smeared by 0.1 eV, and their lifetimes, which would smooth peaks and dips, are left out.", "A reflectance is a flat surface's at normal incidence, and the colour is that of its mirror reflection in daylight. They and ε are means over polarisations. The film is free-standing and has that mean ε, and the sunlight is AM1.5G. The sphere is far smaller than the wavelength, and a value for a range is a mean over photon energy.", "These are the figures of the magnetic order that is given, and can change much with that order. The plasma energy and colour can be far off if the moments are false.", "The lowest plasmon is taken as the first energy at which ε₁ rises through zero with an ε₂ under 2, or under 5 if that zero is sharp. The strongest peak of energy loss can lie far higher. Over 8 eV ε₁ often grazes zero, so the plasmon can be many eV wide, and another zero could have counted. Its energy hasn't been tested against measurement.", "The remaining notes are on the crystal's structure and ground state.", "r²SCAN puts the magnetic metals Cr, Fe and Co too low in energy beside many of their compounds, so one that has been made can seem unstable, most of all where that element is among its competing phases.", "r²SCAN can give a metal moments that are too large, or that the real one lacks, and can choose the wrong order."], "structure": {"cell": {"a": 3.588, "c": 3.919}, "sites": [["Fe", "2e", 0, 0.5, 0.5], ["Mn", "1a", 0, 0, 0], ["Ga", "1c", 0.5, 0.5, 0]], "relaxed_in": "r²SCAN", "starting_structure": "a calculated one from the Open Quantum Materials Database"}, "values": {"unscreened_plasma_energy_of_free_electrons_eV": 3.58, "least_unscreened_plasma_energy_over_polarisations_eV": 3.22, "polarisation_of_plasmon_and_onset": "across c", "lowest_plasmon_eV": 18.09, "interband_onset_eV": null, "reflectance_percent": {"450 nm": 56, "550 nm": 59, "633 nm": 60, "650 nm": 61}, "permittivity_at_633_nm": {"ε1": -4.8, "ε2": 21}, "interband_ε2": {"0.5 eV": 55, "0.75 eV": 57, "1 eV": 60, "1.25 eV": 40, "1.5 eV": 32, "2 eV": 21, "3 eV": 11, "5 eV": 7.3}, "plasmonic_quality_−ε1/ε2_at_633_nm": 0.23, "colour_CIELAB": {"L*": 81, "a*": 0, "b*": 3, "C*": 3}, "sunlight_absorbed_by_an_opaque_piece_percent": 38, "daylight_through_a_10_nm_film_percent": 22, "width_of_hyperbolic_range_eV": 0.0, "absorption_of_a_small_sphere_in_water_um2_per_um3": {"400 to 700 nm": 17, "700 to 1350 nm": 3.8}, "mean_interband_ε2_from_800_to_2500_nm": 49}, "ground_state": {"method": "r²SCAN", "program": "dft", "energy_above_hull_meV_per_atom": 30, "magnetic_order": "ferromagnetic"}, "notes_on_the_results": {"notes": ["The free electrons' plasma energy is 3.58 eV (3.7 across c and 3.2 along c). The plasmon is given for light polarised across c, where the crystal conducts best. That polarisation's ε₁ first rises through zero at 0.48 eV, but with an ε₂ of 76 that is too damped to count as a plasmon. The lowest zero that is sharp, or has little loss, is the plasmon at 18.09 eV.", "Up to 8 eV, the mean ε₂ of the transitions between bands has a local peak of 64 at 0.9 eV. For light polarised across c, the ε₂ of the transitions between bands is already over 1 at 0.3 eV, the lowest energy that is looked at, so no onset is given. A clear window, in which it stays under 1 just above the plasmon, is looked for only where the plasmon lies under 5 eV.", "At 633 nm, depending on the polarisation, it reflects 60% across c and 58% along c, a contrast of 2 points.", "The absorption of a small sphere of it in water has no strong, clear peak between 0.5 and 5 eV, but rises to 67 μm² per μm³ by 5 eV. The sphere's plasmon needs ε₁ near −3.5 and a small ε₂.", "From 5.61 eV to 6.79 eV, ε₁ is negative for one polarisation and positive for another, and that is the widest of several such stretches. But to count as hyperbolic it has to be larger in size than ε₂ in both, and no such range is 0.05 eV wide. Within that stretch it comes nearest at 6.20 eV, where ε is −0.60 + 5.7i across c and 0.58 + 5.6i along c."]}, "run_times": {"this_property": ["r²SCAN single point with independent-particle optics (4 atoms, 4,056 k-points, 32 empty bands, spin-polarised): 17 min on 4 vCPUs (AMD EPYC)."]}}